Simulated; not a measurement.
{"title": "On bare α-Al₂O₃(0001), TiF₄ converts the oxide: one Al atom leaves with F ligands, and the rest of the reagent stays", "sort": "conversion", "process": "A model of a step in thermal atomic layer etching. Materials and reagents are varied systematically, so this pair needn't be a known or workable etch.", "surface": "bare α-Al₂O₃(0001). The reacting atom is one of the top Al atoms, chosen for its low coordination. It starts with 3 O as neighbours.", "notation": "Each energy is that of its equation's right side less the left, so it's negative where energy is released. What isn't in square brackets is a gas.", "series": [{"series": "On oxides, TiF₄ converts the oxide: a metal atom leaves with F ligands, and the rest of the reagent stays", "what_changes": "the surface", "here": "bare α-Al₂O₃(0001)"}, {"series": "On bare α-Al₂O₃(0001), a reagent converts the oxide: one Al atom leaves with F ligands, and the rest of the reagent stays", "what_changes": "the reagent", "here": "TiF₄"}], "method": {"slab": "The slab was cut from the bulk crystal, with 4 Al–O₃–Al layers, of which the lowest is held. Its back is bare and relaxed. For this record DFT relaxed all but the 35 held atoms of the slab's 140 (Al₅₆O₈₄), in a periodic cell of 12.58 by 12.58 Å at 120° (1.37 nm²) that is 27.5 Å high.", "dft": "Plane-wave PAW DFT in our DFT code, with a cutoff of 570 eV (around which the plane waves fade out), the Γ point alone, Gaussian smearing of 0.02 eV and a dipole correction. Each gas is one molecule in a box, at the same cutoff. Structures were converged on r²SCAN+rVV10's own forces, to 0.03 eV/Å unless a doubt says otherwise, by our optimiser, in which a learned potential only chooses the next point. Each energy is then a single point with a search for lower electronic states, magnetic ones included. The values in HSE06-D3(BJ), rev-vdW-DF2, RPBE and ωB97M-V are such single points on r²SCAN+rVV10's structures, and not those methods' own minima or saddles. RPBE has no dispersion term, so can put a state that dispersion binds, as it does a large adsorbed molecule, far too high.", "search": "Each changed surface was searched with the potential PET-MAD-S 1.6, learned from r²SCAN without spin, with D3(BJ) added, in 432 relaxations from random starts, short hot dynamics, ligands placed anew and hops of anions. Only forms in which every ligand is whole and bonded to some metal atom or the new centre, and no other metal atom has moved by over 1.6 Å, were counted. Those counts include a deeper search, from new starts and with more moves of anions, for the surface with 1 Ti in place of its Al atom, and 1 F adsorbed. Molecules' shapes and spins were searched with the learned potential OrbMol-v2. DFT relaxed the lowest one or few of each, and its own lowest is given. A lower form may exist."}, "known_errors": ["This sort of step hasn't been checked against measurements on surfaces.", "A search with twice the effort and another seed led DFT to a form of one of the changed surfaces over 0.1 eV lower in 11 of 46 repeated cases (by up to 1.33 eV). Those repeats were made without any deeper search. On halides, slabs with 1.5 to 2.1 times the atoms changed 12 cases' energies by 0.076 eV on average (2.1% of their mean size), and by at most 0.22. VASP, on the same structures and where it found the same total moments, changed 26 cases' energies by 0.035 eV on average (1.3% of their mean size), and by at most 0.18. A finer k-mesh changed 24 cases' energies by 0.007 eV on average (0.2% of their mean size), and by at most 0.08.", "With two or more ligands on the atom, one search alone can miss a far lower form. ", "Molecules and crystals passed our check of the changes between like cases, against measured or tabulated enthalpies, which include the vibrations that these energies lack. r²SCAN+rVV10's mean errors, with their shares of the enthalpies' mean size, were 0.17 eV (5%) for 19 sublimations of halides, 0.10 eV (9%) for 13 gaseous dimers and adducts, 0.31 eV (33%) for 9 gas reactions that each exchange two to four F for Cl (half of it from InF₃ alone) and 0.33 eV (35%) for 4 reactions that form gaseous acetylacetonates. In the first two groups its values mostly lie above the enthalpies. On r²SCAN+rVV10's structures the four shares were 4, 8, 50 and 52% in HSE06-D3(BJ); 11, 10, 39 and 46% in rev-vdW-DF2; 43, 42, 41 and 53% in RPBE; 4, 5, 35 and 24% in ωB97M-V.", "Energies are electronic ones, extrapolated to no smearing, with no zero-point, thermal or entropy terms and no spin–orbit coupling. They hold for this slab and coverage, and the slab's size wasn't varied for this case.", "These are differences between minima. No barrier was calculated, nor any decomposition of the ligands, and each gas is the one written molecule, though some would condense or form larger ones.", "A conversion counts from the free reagent and the bare surface, so it includes the binding of all that stays. The merely adsorbed reagent may lie far lower, so a negative value doesn't show that the oxide is etched."], "values": [{"quantity": "energy of the conversion", "definition": "[the starting surface] + TiF₄ → [the surface with 1 Ti in place of its Al atom, and 1 F adsorbed] + AlF₃", "eV": {"r²SCAN+rVV10": -0.56, "HSE06-D3(BJ)": -0.69, "rev-vdW-DF2": -0.59, "RPBE": -0.52, "ωB97M-V": -0.61}, "agreement": "The 4 methods with dispersion agree on the sign, and span 0.13 eV, or 23% of r²SCAN+rVV10's value. RPBE, without dispersion, has the same sign as r²SCAN+rVV10."}], "states": {"about": "All of these are r²SCAN+rVV10's, unless a key names another method. An atom's number is its place in the cell, and a bonded neighbour is any atom within about 1.3 times the sum of the covalent radii. A slab's gap and edges are those of the whole thin slab at its k-points, surface states and underside included, so they aren't the material's own. Where a molecule has no bound empty level, its LUMO is a state of its box. The dipole is the whole cell's, and is positive where its positive end is on top. Numbers differ from state to state. Positions are those of the reacting atom, its ligands and their bonded neighbours, or of the atoms around a vacancy, with the vacuum along +z.", "each": [{"state": "the starting surface", "formula": "Al₅₆O₈₄", "bonded_neighbours_Å": {"Al139": "O130 1.69, O126 1.69, O118 1.69"}, "bonds_that_tie_it_to_the_surface_Å": {"Al139": [1.69, 1.69, 1.69]}, "bader_charges_e": {"Al139": 2.55}, "gap_eV": {"r²SCAN+rVV10": 5.37, "HSE06-D3(BJ)": 6.18}, "band_edges_from_the_vacuum_eV": {"r²SCAN+rVV10": {"highest_filled": -6.65, "lowest_empty": -1.28}, "HSE06-D3(BJ)": {"highest_filled": -7.37, "lowest_empty": -1.19}}, "dipole_e_Å": 0.01, "positions_Å": "O118 10.56 3.56 12.62; O126 8.71 5.81 12.62; O130 7.69 3.08 12.62; Al139 8.98 4.15 12.76"}, {"state": "TiF₄", "formula": "TiF₄", "bonded_neighbours_Å": {"Ti1": "F4 1.75, F5 1.75, F3 1.75, F2 1.75"}, "bader_charges_e": {"Ti1": 2.42, "F5": -0.61}}, {"state": "the surface with 1 Ti in place of its Al atom, and 1 F adsorbed", "formula": "Al₅₅TiO₈₄F", "other_starts_relaxed_by_dft_lie_higher_by_eV": [0.3], "bonded_neighbours_Å": {"Ti140": "F141 1.79, O126 1.80, O130 1.80, O118 1.80"}, "bonds_that_tie_it_to_the_surface_Å": {"Ti140": [1.8, 1.8, 1.8]}, "ligands'_bonds_to_metal_atoms_Å": ["F: F141–Ti140 1.79"], "bader_charges_e": {"Ti140": 2.33, "F141": -0.68}, "gap_eV": {"r²SCAN+rVV10": 4.76, "HSE06-D3(BJ)": 6.08}, "band_edges_from_the_vacuum_eV": {"r²SCAN+rVV10": {"highest_filled": -7.08, "lowest_empty": -2.32}, "HSE06-D3(BJ)": {"highest_filled": -7.82, "lowest_empty": -1.74}}, "dipole_e_Å": -0.31, "positions_Å": "O118 10.52 3.58 12.61; O126 8.71 5.76 12.61; O130 7.72 3.11 12.61; Ti140 8.98 4.15 13.37; F141 8.98 4.15 15.15"}, {"state": "AlF₃", "formula": "AlF₃", "bonded_neighbours_Å": {"Al1": "F4 1.63, F3 1.63, F2 1.63"}, "bader_charges_e": {"Al1": 2.6, "F2": -0.87, "F3": -0.87, "F4": -0.87}, "homo_lumo_gap_eV": {"r²SCAN+rVV10": 8.18, "HSE06-D3(BJ)": 9.33}, "positions_Å": "Al1 8.02 8.16 7.73; F2 8.25 8.48 9.31; F3 8.06 6.62 7.20; F4 7.74 9.38 6.69"}]}, "run_times": ["r²SCAN+rVV10 relaxation in our DFT code, with the learned potential PET-MAD choosing the steps, 3 runs (140 to 141 atoms): 36 to 204 s each on 16 vCPUs (AMD EPYC, Intel Xeon).", "r²SCAN+rVV10 single point in our DFT code, with a search for lower electronic states, 3 runs (140 to 141 atoms): 47 to 336 s each on 16 vCPUs (AMD EPYC, Intel Xeon).", "search for low forms with the learned potential PET-MAD and D3(BJ), 4 runs (141 to 142 atoms): 1,217 to 5,005 s each on 16 vCPUs (AMD EPYC, Intel Xeon).", "search for low forms with the learned potential PET-MAD and D3(BJ) (140 atoms): 2,277 s on 32 vCPUs (Intel Xeon).", "rev-vdW-DF2 single point in our DFT code, with a search for lower electronic states, 2 runs (140 to 141 atoms): 32 to 83 s each on 16 vCPUs (AMD EPYC, Intel Xeon).", "RPBE single point in our DFT code, with a search for lower electronic states, 2 runs (140 to 141 atoms): 20 to 69 s each on 16 vCPUs (AMD EPYC, Intel Xeon).", "HSE06-D3(BJ) single point in our DFT code, with a search for lower electronic states (140 atoms): 16 s on one H200.", "ωB97M-V single point in our DFT code, with a search for lower electronic states (140 atoms): 20 s on one H200.", "search for a molecule's low forms with the learned potential OrbMol-v2, 2 runs (4 to 5 atoms): 13 to 21 s each on 8 vCPUs (AMD EPYC, Intel Xeon).", "r²SCAN+rVV10 relaxation of a molecule in our DFT code, with the learned potential OrbMol-v2 choosing the steps, 2 runs (4 to 5 atoms): 13 to 35 s each on 16 vCPUs (AMD EPYC).", "r²SCAN+rVV10 single point of a molecule in our DFT code, with a search for lower electronic states, 2 runs (4 to 5 atoms): 29 to 60 s each on 8 vCPUs (AMD EPYC).", "rev-vdW-DF2 single point of a molecule in our DFT code, with a search for lower electronic states, 2 runs (4 to 5 atoms): 18 to 32 s each on 8 vCPUs (AMD EPYC).", "RPBE single point of a molecule in our DFT code, with a search for lower electronic states, 2 runs (4 to 5 atoms): 10 to 19 s each on 8 vCPUs (AMD EPYC).", "HSE06-D3(BJ) single point of a molecule in our DFT code, with a search for lower electronic states (5 atoms): 11 s on one H200.", "ωB97M-V single point of a molecule in our DFT code, with a search for lower electronic states (5 atoms): 10 s on one H200.", "HSE06-D3(BJ) single point in our DFT code, with a search for lower electronic states (141 atoms): 599 s on 16 vCPUs (Intel Xeon).", "ωB97M-V single point in our DFT code, with a search for lower electronic states (141 atoms): 1,708 s on 16 vCPUs (Intel Xeon).", "HSE06-D3(BJ) single point of a molecule in our DFT code, with a search for lower electronic states (4 atoms): 20 s on 8 vCPUs (AMD EPYC).", "ωB97M-V single point of a molecule in our DFT code, with a search for lower electronic states (4 atoms): 63 s on 8 vCPUs (AMD EPYC)."]}